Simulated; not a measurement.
{"formula": "Np2O2IBr", "space_group": "P4mm", "property": "one free layer's structure and bands, and the energy to peel it off the crystal", "method": {"name": "r²SCAN+rVV10, with HSE06 for the gap that is marked so", "program": "dft", "known_error": "Layers with moments or a Hubbard U are all but untested against measurement, and in our tests of r²SCAN+rVV10 on others its exfoliation energies lay within the wide scatter of measurements for three crystals and 35% under the one measurement for a fourth, the gaps of 11 monolayers were on average a fifth narrower than tunnelling spectra give on a substrate (which itself narrows them), and the ionisation energies of three dichalcogenides were within 0.15 eV of the usual values on a substrate, so that with the narrow gaps their affinities came out 0.4 to 0.6 eV too large, while wide-gap BN's ionisation energy was 1.5 eV too small. Those tests were all without HSE06."}, "notes": ["The f electrons may fill other orbitals in each run in HSE06 or with spin–orbit coupling, which isn't checked, so those gaps are less sure.", "The layer is polar, so its ionisation energies and affinities are for its lower face and then its upper one, by the heights in its structure.", "The layer's other figures leave out spin–orbit coupling.", "The free layer keeps the order of spins that it has within the crystal, and no other was tried.", "The crystal's spins or orbitals distort it. The bulk structure given here averages that out, but the layer keeps it, and its strain and contacts are counted from the distorted crystal.", "The shortest contact between the crystal's layers is I–Br.", "The layer was relaxed with about 14 Å of vacuum between its images, keeping its symmetry, and wasn't tested for distortions or unstable vibrations. Its cell is converged to about 0.3% by its stress, with any steps made between relaxations in fixed cells.", "The space group and the ground state are the bulk crystal's, as are the sizes of the errors in the later notes, though their warnings about the method hold for the layer too.", "The remaining notes are on the crystal's structure and ground state.", "A partly filled 5f shell has several states in r²SCAN, and a calculation can end in one that is up to 0.1 eV per atom above the lowest, with another gap and another ranking of the magnetic orders.", "The ground state's moments on neptunium are the spins alone, without the orbital moments that spin–orbit coupling brings. The real moments on neptunium, and their order, may be quite different, or they may vanish.", "r²SCAN puts the filled 5f levels of neptunium too high and the empty ones too low, so the real gap may be much wider than r²SCAN's, as it was by 1.5 to 2 eV in our tests of three dioxides.", "r²SCAN+rVV10 can choose the wrong magnetic order, or give one to a crystal that really has none."], "caution": "Some of these results are doubtful; see the notes after them.", "structure": {"free_layer": {"layer_group_in_its_standard_setting": "pm11", "cell": {"a": 3.983, "b": 4.004, "gamma": 90.0}, "columns": ["element", "x", "y", "height_Å", "moment_within_its_sphere_μB"], "atoms": [["Np", 0.7434, 0.0, -1.087, 3.33], ["Np", 0.2427, 0.5, 1.372, 3.35], ["O", 0.7572, 0.5, 0.137, -0.02], ["O", 0.2568, 0.0, 0.143, -0.02], ["I", 0.2495, 0.5, -2.936, -0.01], ["Br", 0.7533, 0.0, 2.936, -0.01]], "relaxed_in": "r²SCAN+rVV10"}, "bulk_crystal": {"cell": {"a": 4.024, "c": 8.408}, "sites": [["Np", "1a", 0, 0, 0], ["Np", "1b", 0.5, 0.5, 0.2895], ["O", "2c", 0.5, 0, 0.1466], ["I", "1a", 0, 0, 0.5064], ["Br", "1b", 0.5, 0.5, 0.8245]], "relaxed_in": "r²SCAN+rVV10", "starting_structure": "a calculated one from the Open Quantum Materials Database"}}, "values": {"exfoliation_energy_meV_per_Å2": 19.7, "exfoliation_energy_meV_per_atom": 53, "layer_band_gap_eV": 1.07, "layer_gap_is_direct": false, "layer_least_direct_gap_within_one_spin_eV": 1.29, "layer_valence_top_at": "S", "layer_conduction_bottom_at": "Γ", "layer_band_gap_hse06_eV": 2.5, "layer_band_gap_with_spin_orbit_eV": 0.99, "layer_ionisation_energy_eV": [4.17, 4.08], "layer_electron_affinity_eV": [3.1, 3.0], "layer_step_in_vacuum_level_eV": 0.09, "layer_magnetic_order": "ferromagnetic", "layer_net_moment_μB_per_formula_unit": 8.0, "layer_thickness_between_outermost_nuclei_Å": 5.87, "layer_strain_when_freed_percent": {"least": -0.8, "greatest": -0.7}, "layer_spacing_in_the_crystal_Å": 8.41, "shortest_contact_between_layers_Å": 3.9}, "ground_state": {"method": "r²SCAN+rVV10", "program": "dft", "energy_above_hull_meV_per_atom": 0, "magnetic_order": "ferromagnetic", "kind_of_order_is_decided_in_this_method": false}, "notes_on_the_results": {"notes": ["Where the edges lie is less sure than the gap, since other valleys may come close.", "In HSE06, by the DFT code, at the same positions and without spin–orbit coupling or a dipole correction, the layer's gap is 2.50 eV. The crystal's gap in HSE06 is 2.30 eV.", "In the DFT code's r²SCAN+rVV10, with no dipole correction, the layer's gap is 0.99 eV with spin–orbit coupling and 1.08 eV without. The run with the coupling was started with the spins along the layer's normal.", "The layer keeps about the crystal's gap, which suggests that its f electrons fill the same orbitals. If they don't, the exfoliation energy may be far off.", "The remaining notes are on the crystal's structure and ground state.", "A distortion to a lower symmetry strains the crystal by up to 0.2% and shifts atoms by up to 0.03 Å, which is averaged out in the structure that is given."]}, "run_times": {"this_property": ["r²SCAN+rVV10 single point, 4 runs (12 atoms, spin-polarised): from 72 s (32 k-points, cell with vacuum) to 3.5 min (160 k-points) on 16 vCPUs (AMD EPYC), summing to 8.9 min.", "r²SCAN+rVV10 single point (6 atoms, 36 k-points, spin-polarised, cell with vacuum): 3.6 min on 4 vCPUs (Intel Xeon).", "r²SCAN+rVV10 relaxation in a fixed cell, 4 runs (12 atoms, 32 k-points, spin-polarised, cell with vacuum): from 2.2 min (5 steps) to 4.3 min (4 steps) on 16 vCPUs, summing to 12 min.", "r²SCAN+rVV10 single point with band energies, 4 runs (6 atoms, 36 k-points, spin-polarised, cell with vacuum): from 34 s (bands at 31 k-points) to 66 s (bands at 85 k-points) on 16 vCPUs, summing to 3.3 min.", "r²SCAN+rVV10 single point with band energies, 3 runs (6 atoms, spin-polarised, cell with vacuum): from 2.7 min (25 k-points, bands at 16 k-points) to 2.9 min (36 k-points, bands at 10 k-points) on 4 vCPUs (Intel Xeon), summing to 8.4 min.", "HSE06 single point with band energies, 4 runs (6 atoms, spin-polarised): from 3.8 min (60 k-points, bands at 5 k-points) to 7.8 min (30 k-points, bands at 3 k-points, cell with vacuum) on 16 vCPUs, summing to 23 min.", "PBEsol+U single point, 4 runs (6 atoms, spin-polarised): from 7 s (18 k-points) to 77 s (12 k-points, cell with vacuum) on 4 vCPUs (Intel Xeon), summing to 2.8 min.", "PBEsol+U search for the lowest filling of the orbitals, 2 runs (6 atoms, spin-polarised, light settings): 53 s (12 k-points, cell with vacuum) and 1.7 min (18 k-points) on 4 vCPUs (Intel Xeon).", "PBEsol+U single point, with its SCF unconverged (6 atoms, 18 k-points, spin-polarised): 40 s on 4 vCPUs (Intel Xeon).", "r²SCAN+rVV10+SOC single point with band energies (6 atoms, 25 k-points, bands at 16 k-points, cell with vacuum): 2.1 min on 16 vCPUs (AMD EPYC).", "Together these used 14 vCPU-hours."]}}